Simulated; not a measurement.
{"formula": "Hf2RuSi2", "space_group": "C2/m", "property": "electric field gradients and quadrupole couplings", "method": {"name": "r²SCAN", "program": "dft", "known_error": "In our tests on 74 crystals, 83 quadrupole couplings of various elements lay typically 10% from the measured ones, and within 25% four times in five, though small ones can be far off."}, "notes": ["The gradients are for atoms at rest. Vzz is the tensor's principal value of largest size. A coupling is the size of eQVzz/h, for the isotope's tabulated quadrupole moment Q (Stone, IAEA, INDC(NDS)-0833, 2021). A site's number counts its element's sites in the structure's order.", "Spin–orbit coupling is left out, which can move the gradients at and beside Hf. In our tests it moved some heavy elements' by next to nothing, and Bi's in Bi₂Se₃ by over half."], "caution": "Some of these results are doubtful; see the notes after them.", "structure": {"cell": {"a": 9.917, "b": 3.994, "c": 9.423, "beta": 118.28}, "sites": [["Hf", "4i", 0.0059, 0, 0.1801], ["Hf", "4i", 0.1849, 0, 0.5987], ["Ru", "4i", 0.2757, 0, 0.1272], ["Si", "4i", 0.3597, 0, 0.9272], ["Si", "4i", 0.482, 0, 0.621]], "relaxed_in": "r²SCAN", "starting_structure": "a calculated one from the Alexandria database"}, "values": {"sites": {"Hf1": {"Vzz_1e21_V_per_m2": -11.0, "asymmetry": 0.58, "Vzz_axis": "at 84° to its shortest bond (to Si)", "isotope": "177Hf", "quadrupole_coupling_size_MHz": 899, "highest_NQR_line_MHz": 186}, "Hf2": {"Vzz_1e21_V_per_m2": -12.7, "asymmetry": 0.71, "Vzz_axis": "towards a neighbouring Si", "isotope": "177Hf", "quadrupole_coupling_size_MHz": 1032, "highest_NQR_line_MHz": 210}, "Ru": {"Vzz_1e21_V_per_m2": 4.56, "asymmetry": 0.1, "isotope": "101Ru", "quadrupole_coupling_size_MHz": 50.7, "highest_NQR_line_MHz": 15.2}, "Si1": {"Vzz_1e21_V_per_m2": -2.3, "asymmetry": 0.73}, "Si2": {"Vzz_1e21_V_per_m2": 2.39, "asymmetry": 0.1}}}, "ground_state": {"method": "r²SCAN", "program": "dft", "energy_above_hull_meV_per_atom": 30, "magnetic_order": "none"}, "notes_on_the_results": {"notes": ["At Ru, Si1 and Si2, a coarser mesh of k-points may change the gradient by up to a quarter, or by 0.04 × 10²¹ V/m² where it is small.", "The remaining notes are on the crystal's structure and ground state.", "Another structure of this formula, one from OQMD in space group P4/mbm, lies 15 meV per atom below the crystal."]}, "run_times": {"this_property": ["r²SCAN single point with electric field gradients, 2 runs (10 atoms): 36 s (1,200 k-points) and 55 s (2,688 k-points) on 16 vCPUs (Intel Xeon)."]}}